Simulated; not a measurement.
{"formula": "SrGaSn", "space_group": "P6_3/mmc", "property": "Seebeck coefficient against doping and temperature", "of": {"carriers": "holes"}, "method": {"name": "Boltzmann equation at a constant relaxation time, on r²SCAN's bands with spin–orbit coupling", "program": "The DFT code and BoltzTraP2 26.3.1", "known_error": "In our tests on six undoped semimetals at 300 K, it had the wrong sign in four, and missed the measured coefficients by 9 to 177 μV/K. In later tests with the DFT code on ScAs and WSi₂, whose bands overlap by over 1 eV, it had the right signs, and missed their small coefficients by up to 7 μV/K. Our only test on a doped crystal whose bands overlap by over 0.1 eV in r²SCAN was Cu₃SbSe₄, which is really a semiconductor, and there it missed measured coefficients by up to 340 μV/K."}, "notes": ["Each mass is that of one parabolic band with as many holes and the same conductivity or Seebeck coefficient. Those are of the holes alone, and count the undoped crystal's own among them.", "The values without an axis are for grains of all orientations side by side.", "While one sign of carrier conducts, the coefficient depends on how the relaxation time changes with energy, and not on its length. The second set of values has scattering in proportion to the density of states, which in doped crystals missed measurements by more, nearly always falling short, and sometimes had the wrong sign. Among undoped semimetals it had the measured sign in CoSi, NbP, NbAs, TaAs and ScAs, but on r²SCAN's bands not in Fe₂VAl.", "Doping only moves the Fermi level in the static crystal's bands, which is crude at 10²¹ per cm³. Phonon drag and polarons are left out, and whether the crystal can be so doped or so heated isn't calculated."], "caution": "Some of these results are doubtful; see the notes after them.", "structure": {"cell": {"a": 4.56, "c": 18.935}, "sites": [["Sr", "2a", 0, 0, 0], ["Sr", "2b", 0, 0, 0.25], ["Ga", "4f", "1/3", "2/3", 0.1607], ["Sn", "4f", "1/3", "2/3", 0.6164]], "relaxed_in": "r²SCAN", "starting_structure": "a measured one from the Crystallography Open Database"}, "values": {"net_doping_per_cm3": [1e+18, 1e+19, 1e+20, 1e+21], "seebeck_coefficient_microvolt_per_K": {"300 K": [-10, -10, -10, 0], "600 K": [-24, -24, -23, -4], "900 K": [-35, -35, -33, -9]}, "seebeck_coefficient_with_scattering_by_density_of_states_microvolt_per_K": {"300 K": [28, 28, 24, -2], "600 K": [27, 27, 24, -7], "900 K": [21, 21, 19, -8]}, "seebeck_coefficient_by_axis_microvolt_per_K": {"a": {"300 K": [-8, -8, -7, 4], "600 K": [-20, -20, -17, 7], "900 K": [-33, -33, -29, 11]}, "c": {"300 K": [-11, -11, -12, -5], "600 K": [-27, -28, -28, -19], "900 K": [-37, -37, -38, -35]}}, "conductivity_over_relaxation_time_1e18_per_ohm_m_s": {"300 K": [76, 76, 75, 59], "600 K": [77, 76, 75, 61], "900 K": [78, 77, 76, 63]}, "conductivity_over_relaxation_time_by_axis_1e18_per_ohm_m_s": {"a": {"300 K": [52, 52, 52, 50], "600 K": [54, 54, 53, 51], "900 K": [57, 57, 56, 53]}, "c": {"300 K": [120, 120, 120, 76], "600 K": [120, 120, 120, 79], "900 K": [120, 120, 110, 82]}}, "undoped_seebeck_coefficient_microvolt_per_K": {"300 K": -10, "600 K": -24, "900 K": -35}, "undoped_seebeck_coefficient_with_scattering_by_density_of_states_microvolt_per_K": {"300 K": 28, "600 K": 27, "900 K": 21}, "undoped_seebeck_coefficient_by_axis_microvolt_per_K": {"a": {"300 K": -8, "600 K": -21, "900 K": -33}, "c": {"300 K": -11, "600 K": -27, "900 K": -37}}, "undoped_conductivity_over_relaxation_time_1e18_per_ohm_m_s": {"300 K": 76, "600 K": 77, "900 K": 78}, "undoped_conductivity_over_relaxation_time_by_axis_1e18_per_ohm_m_s": {"a": {"300 K": 52, "600 K": 54, "900 K": 57}, "c": {"300 K": 120, "600 K": 120, "900 K": 120}}, "undoped_carriers_of_each_sign_per_cm3": {"300 K": 5.3e+20, "600 K": 5.7e+20, "900 K": 6.2e+20}, "fermi_level_below_the_valence_band_top_eV": {"300 K": [0.6, 0.6, 0.61, 0.84], "600 K": [0.61, 0.61, 0.63, 0.83], "900 K": [0.63, 0.63, 0.65, 0.83]}, "conductivity_mass_in_electron_masses": {"300 K": [0.41, 0.41, 0.42, 0.59], "600 K": [0.42, 0.43, 0.44, 0.6], "900 K": [0.45, 0.45, 0.46, 0.62]}, "seebeck_mass_in_electron_masses": {"300 K": [0.35, 0.35, 0.33, 0.44], "600 K": [0.26, 0.26, 0.26, 0.35], "900 K": [0.26, 0.26, 0.27, 0.33]}, "overlap_of_these_bands_eV": 0.96}, "ground_state": {"method": "r²SCAN", "program": "dft", "energy_above_hull_meV_per_atom": 0, "magnetic_order": "none"}, "notes_on_the_results": {"notes": ["The undoped crystal's own electrons and holes change the coefficient by 10 μV/K or more up to 10²¹ per cm³ at 300 K, up to 10²¹ at 600 K and up to 10²¹ at 900 K, and the second set's often at heavier doping and lower temperature too. Those values, of which some even have their sign reversed, hang on the overlap, and on giving electrons and holes the same relaxation time. r²SCAN can close a real gap. HSE06 gives these bands no gap.", "The bands have an overlap of 0.96 eV, against an overlap of 0.83 eV without spin–orbit coupling. A narrow gap or an overlap can change much with the method, and these results with it.", "Within 0.3 eV of their top, the valence bands have maxima at a point near k = (0.05, 0.04, 0) (6 valleys). Here k is in the reciprocal axes of the conventional cell. Valleys with a barrier of under 15 meV between them count as one.", "BoltzTraP2 interpolated the bands from 583 k-points that symmetry leaves distinct, and misses further points in and around the overlap by about 4 meV.", "If the real crystal has a gap, even HSE06 may leave it too narrow or closed, since the structure was relaxed without one, which can move the bonds that set it.", "The undoped values hang on the overlap, and the coefficient above all on the assumption that electrons and holes have the same relaxation time. At 300, 600 and 900 K the two sets disagree even in its sign, so the bands alone don't settle it.", "No doping that was calculated gives the coefficient the carriers' own sign, so they have no power factor."]}, "run_times": {"this_property": ["r²SCAN+SOC single point with band energies, 6 runs (12 atoms, 243 k-points): from 24 s (bands at 20 k-points) to 74 s (bands at 121 k-points) on 16 vCPUs (AMD EPYC), summing to 5.9 min.", "BoltzTraP2, band interpolation and Boltzmann transport (12 atoms, 20 bands, 583 irreducible k-points): 17 s on 4 vCPUs (AMD EPYC).", "BoltzTraP2, band interpolation and search for valleys (12 atoms, 20 bands, 583 irreducible k-points): 12 s on 4 vCPUs (AMD EPYC).", "Together these used 96 vCPU-minutes."]}}